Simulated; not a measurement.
{"formula": "Sc3Au4Si2", "space_group": "C2/m", "property": "orbital make-up of the electronic states", "method": {"name": "r²SCAN, with Löwdin's projections of the states", "program": "our DFT code", "known_error": "In our tests on 61 crystals, our DFT code and VASP agreed within 0.05 eV on a centre and 1 point on a share nine times in ten, but another choice of orbitals often changes a share by 10 to 60% of itself, and typically moves a centre by 0.1 eV, or by 0.3 for an early metal's d and 0.7 for a metal's p."}, "notes": ["Our DFT code projects the states on free atoms' orbitals, made orthogonal by Löwdin's method, and our own script averages over energy, so counts and shares are approximate.", "A shell's centre is the mean energy of the middle 80% of its filled states, over all its element's atoms, and its marks are the means around their 10% and 90% points. Its count includes its share of the bonds, so a formally empty shell has one too.", "Energies are from the Fermi level, and states are counted down to −12 eV, or −17 for Sc 3d and Si 3p. A shell may have gaps between its marks, so its centre is a mean and needn't be a level. Weight in a distant band can pull a mark far out, and the centre too.", "Densities of states are of both spins, and are converged to about 5%, except beside narrow peaks and in dips. Those at the Fermi level are averaged over about 0.1 eV, so beside a steep edge they take in its tail.", "The rest of the states lies in shells that aren't named, such as most elements' outer s, or in no orbital, as between the atoms. Most metals' empty p shells aren't projected on, so their neighbours' counts and shares take in part of that weight.", "The d shell of Sc is wide enough to take in part of the neighbours' states, so its weight in the filled states and at the Fermi level can be too high.", "These states are calculated without spin–orbit coupling, which would split Au 5d."], "structure": {"cell": {"a": 10.052, "b": 4.338, "c": 8.346, "beta": 116.2}, "sites": [["Sc", "2a", 0, 0, 0], ["Sc", "4i", 0.344, 0, 0.3194], ["Au", "4i", 0.0871, 0, 0.4086], ["Au", "4i", 0.2991, 0, 0.9449], ["Si", "4i", 0.3816, 0, 0.7122]], "relaxed_in": "r²SCAN", "starting_structure": "a calculated one from the Alexandria database"}, "values": {"filled_shells": {"Sc 3d": {"electrons_per_atom": 1.9, "centre_eV": -2.54, "lower_mark_eV": -6.7, "upper_mark_eV": -0.3}, "Au 5d": {"electrons_per_atom": 9.6, "centre_eV": -5.52, "lower_mark_eV": -6.8, "upper_mark_eV": -3.9}, "Si 3p": {"electrons_per_atom": 3.4, "centre_eV": -3.7, "lower_mark_eV": -7.1, "upper_mark_eV": -0.8}}, "states_at_the_fermi_level_per_eV_per_atom": 0.38, "mean_states_per_eV_per_atom_in_ranges_from_the_fermi_level": {"−1.5 to 0 eV": 0.42, "−0.3 to 0 eV": 0.35, "0 to 0.3 eV": 0.46, "0 to 1.5 eV": 0.6}, "shares_at_the_fermi_level_percent": {"Sc 3d": 59, "Si 3p": 14, "Au 5d": 9, "the rest": 18}, "states_at_the_fermi_level_per_eV_per_atom_of_its_element": {"Sc 3d": 0.67, "Au 5d": 0.076, "Si 3p": 0.24}}, "ground_state": {"method": "r²SCAN", "program": "our DFT code", "energy_above_hull_meV_per_atom": 82, "magnetic_order": "none"}, "notes_on_the_results": {"notes": ["Within 1.5 eV of the Fermi level the density of states, per eV and atom and averaged over about 0.1 eV, is highest (0.91) at the upper end of that range. Within 1.5 eV of the Fermi level it is lowest (0.35) at −0.15 eV."]}, "run_times": {"this_property": ["Our DFT code, r²SCAN single point with density of states (9 atoms, 10×10×10 k-mesh, 17×17×17 k-mesh for the density of states): 56 s on 16 vCPUs (AMD EPYC)."]}}